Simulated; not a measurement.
{"formula": "Cd2P3Cl", "space_group": "C2/c", "property": "large polarons", "method": {"name": "r²SCAN, by Fröhlich's model and Feynman's solution of it, from the band masses, the Born charges and the vibrations at Γ", "program": "dft", "known_error": "In our tests on six simple semiconductors and halides, the electrons' coupling lay within 20% of the value that follows from measurements in five (listed by Devreese, arXiv:cond-mat/0004497) and was half of it in CuCl (whose measured phonon we took from memory), and holes, edges of d or f bands and compounds of Pb, Bi or Po weren't tested."}, "notes": ["Masses are in electron masses, at the polar phonons' energy from each band edge, and α is the Fröhlich coupling. The model leaves out short-range forces, which can trap a carrier whatever its α.", "Here k is in the reciprocal vectors of the cell that is given.", "The remaining notes are on the crystal's structure and ground state.", "The gap in r²SCAN is typically 20 to 30% too narrow, by our tests."], "caution": "Some of these results are doubtful; see the notes after them.", "values": {"electron_frohlich_coupling": 0.95, "electron_polaron_binding_meV": 18, "electron_polaron_mass_m_e": 0.43, "hole_frohlich_coupling": 1.13, "hole_polaron_binding_meV": 21, "hole_polaron_mass_m_e": 0.62, "mean_longitudinal_polar_phonon_meV": 18}, "structure": {"cell": {"a": 8.027, "b": 9.055, "c": 7.6, "beta": 100.57}, "sites": [["Cd", "8f", 0.2433, 0.1513, 0.2867], ["P", "4e", 0, 0.8038, 0.25], ["P", "8f", 0.1159, 0.0463, 0.9653], ["Cl", "4e", 0, 0.3634, 0.25]], "relaxed_in": "r²SCAN", "starting_structure": "a measured one from the Crystallography Open Database"}, "ground_state": {"method": "r²SCAN", "program": "dft", "energy_above_hull_meV_per_atom": 2, "magnetic_order": "none"}, "notes_on_the_results": {"notes": ["ε∞ is 7.61 and ε₀ is 13.5, and 1/ε∞ − 1/ε₀, as a mean over directions, is 0.0568. The longitudinal polar modes that screen most lie between 10 and 29 meV.", "Electrons, at a point near k = (0, 0.56, 0): the conductivity mass is 0.36, and α uses ⟨√m⟩² = 0.36. Summed over the polar modes, α is 0.95, and with a mean phonon of 18 meV the length √(ħ/2mω) is 23.9 Å. The polaron is bound by 17.6 meV, and its mass is 0.43.", "Holes, at a point near k = (0.73, 0, −0.23): the conductivity mass is 0.50, and α uses ⟨√m⟩² = 0.51. Summed over the polar modes, α is 1.13, and with a mean phonon of 18 meV the length √(ħ/2mω) is 20.1 Å. The polaron is bound by 21.1 meV, and its mass is 0.62.", "With so narrow a calculated gap, ε∞ and a light band's mass can be far off, and the polarons' values with them.", "The remaining notes are on the crystal's structure and ground state.", "The crystal's relaxation began in space group Cc with 12 atoms in the primitive cell, and ended within 0.03 Å of the higher symmetry of space group C2/c."]}, "run_times": {"this_property": ["r²SCAN DFPT Γ-point phonons, permittivity and Born charges with their ground state (12 atoms, 60 k-points, further k-points of its own for the field's response): 2.1 min on 16 vCPUs (Intel Xeon).", "r²SCAN single point with band energies, 2 runs (12 atoms, 36 k-points, bands at 197 k-points): 28 to 32 s each on 16 vCPUs (Intel Xeon).", "r²SCAN single point with band energies, 2 runs (12 atoms, 36 k-points, bands at 1 k-point): 12 s each on 4 vCPUs (Intel Xeon).", "Together these used 51 vCPU-minutes."]}}